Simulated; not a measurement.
{"title": "SnCl₄(g) → SnCl₃* + Cl*, at two bonded surface atoms (bare Ge and bare Ge) on otherwise H-covered Ge(110)", "sort": "dissociative adsorption", "process": "epitaxy on Ge from the vapour, or its doping, pretreatment or contamination", "equation": "SnCl₄(g) → SnCl₃* + Cl*", "surface": "H-covered Ge(110): unreconstructed. Each dangling bond bears H, except at the reacting site. The site is two bonded surface atoms (Ge and Ge), which are bare. What it costs to uncover a site isn't counted. In the equation, * marks a group on the surface.", "molecules": ["tin tetrachloride"], "series": [{"series": "dissociative adsorption, as the reaction changes (crystal: Ge; face: (110); cover of the other sites: H; at two bonded surface atoms (bare Ge and bare Ge))", "what_changes": "the reaction", "here": "SnCl₄(g) → SnCl₃* + Cl*"}, {"series": "dissociative adsorption, as the crystal changes (reaction: SnCl₄(g) → SnCl₃* + Cl*; face: (110); cover of the other sites: H; site: two bonded surface atoms)", "what_changes": "the crystal", "here": "Ge, at two bonded surface atoms (bare Ge and bare Ge)"}, {"series": "dissociative adsorption, as the face changes (reaction: SnCl₄(g) → SnCl₃* + Cl*; crystal: Ge; cover of the other sites: H)", "what_changes": "the face", "here": "(110), at two bonded surface atoms (bare Ge and bare Ge)"}], "method": {"slab": "The slab has 5 atomic layers, and was built at the bulk's r²SCAN+rVV10 lattice constants. Its lowest layer is held, as is the underside's ending of H. The top's reconstruction and cover were chosen, and weren't tested against others. For this record DFT relaxed all but the 24 held atoms of the slab's 82 (Ge₆₀H₂₂), in a periodic cell of 12.00 by 11.31 Å at 90° (1.36 nm²) that is 27.5 Å high.", "dft": "Plane-wave PAW DFT in our DFT code, with a cutoff of 510 eV (around which the plane waves fade out), a 2×2 mesh of k-points shifted from Γ by 0.5 and 0.5 of a step, Gaussian smearing of 0.02 eV and a dipole correction. Each gas is one molecule in a box, at the same cutoff. Structures were converged on r²SCAN+rVV10's own forces, to 0.03 eV/Å unless a doubt says otherwise, by our optimiser, in which a learned potential only chooses the next point. Each energy is then a single point with a search for lower electronic states, magnetic ones included. The values in HSE06-D3(BJ), rev-vdW-DF2 and RPBE are such single points on r²SCAN+rVV10's structures, and not those methods' own minima or saddles. RPBE has no dispersion term, so can put a state that dispersion binds, as it does a large adsorbed molecule, far too high.", "search": "Paths were searched with the potential PET-MAD (PET-MAD-S 1.6, learned from r²SCAN without spin), with D3(BJ) added. From 2 choices of reacting atoms it relaxed 97 poses with the bonds half made, tried to climb from 3 of them to saddles, and drove the bonds from 10 other starts, and found 5 paths, repeats included. One of the lowest paths was then tried in DFT. A lower path, or another reaction altogether, may exist. Any barrier between the gas and the path's start wasn't searched for in DFT.", "clusters": "A value “on a cluster” is the slab's in HSE06-D3(BJ), plus the named method's less HSE06-D3(BJ)'s on H12Cl4Ge6Sn, which is cut from each structure around the reacting atoms, with H on its 10 cut bonds. A gas is its own cluster. Those runs are our DFT code's, all-electron and scalar-relativistic, with the functionals in x2c-TZVPPall with added diffuse functions, and with no counterpoise correction. Whatever the cluster leaves out, such as most of a molecule's binding by dispersion, stays the hybrid's. As a test of the cut, the change from r²SCAN+rVV10 to HSE06-D3(BJ) in the reaction energy differs by 0.14 eV between cluster and slab, or 6% of that value.", "zero_point_terms": "They are harmonic, from the vibrations of 13 atoms at and around the reacting bonds, with all the others held. Each is for r²SCAN+rVV10's own states, and needn't suit a method whose value is between others.", "warnings": "The optimiser's points go through the program's interface for dynamics, which can warn of a trajectory's energy whenever the search jumps to an unrelated structure. A real change of electronic state at a given structure shows against its single point, and is then listed as a doubt."}, "known_errors": ["This sort of step missed our check against measurements. Against 3 measured activation energies of hydrides' and HCl's sticking on Si(001) and Ge(001), with zero-point terms added and the lowest of our mechanisms for each, r²SCAN+rVV10 was off by 0.33 eV on average (98% of their mean size), and too low in each. On the same structures the error was 0.26 eV (77%) in HSE06-D3(BJ), 0.21 eV (62%) in rev-vdW-DF2, 0.19 eV (57%) in RPBE. An apparent activation energy of sticking is only a rough measure of the saddle's energy from the gas.", "In 94 random steps of this kind, a second search with two to four times the tries found a path more than 0.1 eV lower, or one with no barrier, in 6, where barriers averaged 1.0 eV. Six slower ones hadn't ended, and neither search can find a mechanism that wasn't among its routes.", "On our structures, mostly of non-metals, VASP's single points repeated 133 of r²SCAN+rVV10's barriers to 0.008 eV on average (1% of their mean size), and 159 reaction energies to 0.012 eV (1%). A finer k-mesh moved such values by under 0.01 eV on average (under 1%), and by 0.17 eV at most.", "Energies are electronic ones, extrapolated to no smearing, with no zero-point, thermal or entropy terms and no spin–orbit coupling. They hold for this slab and coverage, and the slab's size wasn't varied for this case."], "reacting_bonds": {"site_and_mechanism": "SnCl₃ goes to a surface Ge atom and Cl to the other", "bonds_to_form": ["Sn83–Ge8", "Cl84–Ge4"], "bonds_to_break": ["Sn83–Cl84"]}, "outcome": "No barrier was found along this path. DFT followed it downhill to the reacted state. It starts 0.33 eV below the reactants apart, with the gas's nearest atom 3.5 Å from one of the surface's.", "values": [{"quantity": "barrier from the path's start to its end", "definition": "No saddle was found, in r²SCAN+rVV10. The other methods didn't test that.", "eV": {"r²SCAN+rVV10": 0.0}}, {"quantity": "reaction energy", "definition": "The energy of the path's end less that of the reactants apart. It's negative where the step releases energy. The product is the minimum in which this path ends, and may not be the lowest.", "eV": {"r²SCAN+rVV10": -2.43, "HSE06-D3(BJ)": -2.69, "rev-vdW-DF2": -2.11, "RPBE": -1.09, "ωB97M-V on a cluster": -2.6}, "agreement": "The slab's 3 methods with dispersion agree on the sign, and span 0.58 eV, or 24% of r²SCAN+rVV10's value. RPBE, without dispersion, has the same sign as r²SCAN+rVV10.", "zero_point_term_to_add_eV": {"r²SCAN+rVV10": 0.03}}], "states": {"about": "All of these are r²SCAN+rVV10's, unless a key names another method. An atom's number is its place in the cell, and a bonded neighbour is any atom within about 1.3 times the sum of the covalent radii, which at a saddle can be a mere contact. Energies count from the surface before the step, with any arriving gas far away. Stiff vibrations are the harmonic ones above 1300 cm⁻¹, of the atoms around the reacting bonds alone. Bader's charges are left out where their basins were doubtful, and on a slab with covalent bonds between like atoms, where their signs can mislead. Löwdin's are on another scale, and are too positive by the electrons that their orbitals miss, as their mean shows. A slab's gap and edges are those of the whole thin slab at its k-points, surface states and underside included, so they aren't the material's own. Those points omit Γ, so they can overstate even the slab's gap, and serve only to compare states. Where a molecule has no bound empty level, its LUMO is a state of its box. The dipole is the whole cell's, and is positive where its positive end is on top.", "in_order": [{"state": "the surface before the step", "is": "a minimum", "stiff_vibrations_per_cm": [2015, 2043], "bonded_neighbours_Å": {"Ge4": "Ge8 2.43, Ge7 2.43, Ge16 2.43", "Ge8": "Ge4 2.43, Ge5 2.50, Ge20 2.57"}, "loewdin_charges_e": {"Ge4": 0.18, "Ge8": -0.08, "mean of all atoms": 0.03}, "gap_eV": {"r²SCAN+rVV10": 0.98, "HSE06-D3(BJ)": 1.33}, "band_edges_from_the_vacuum_eV": {"r²SCAN+rVV10": {"highest_filled": -5.0, "lowest_empty": -4.02}, "HSE06-D3(BJ)": {"highest_filled": -5.14, "lowest_empty": -3.81}}, "dipole_e_Å": -0.06}, {"state": "the arriving gas", "is": "a molecule of SnCl₄", "lengths_Å": {"Sn83–Cl84": 2.29}, "bonded_neighbours_Å": {"Sn83": "Cl84 2.29, Cl87 2.30, Cl85 2.30, Cl86 2.30", "Cl84": "Sn83 2.29"}, "loewdin_charges_e": {"Sn83": 1.33, "Cl84": -0.27, "mean of all atoms": 0.05}, "homo_lumo_gap_eV": {"r²SCAN+rVV10": 4.75, "HSE06-D3(BJ)": 5.72}}, {"state": "the path's start", "is": "no minimum, but the point from which DFT's free relaxation began, as the potential's search placed it", "energy_eV": -0.33, "lengths_Å": {"Sn83–Ge8": 4.28, "Cl84–Ge4": 4.17, "Sn83–Cl84": 2.3}}, {"state": "the path's end", "is": "a minimum", "energy_eV": -2.43, "lengths_Å": {"Sn83–Ge8": 2.67, "Cl84–Ge4": 2.19, "Sn83–Cl84": 4.21}, "stiff_vibrations_per_cm": [2078, 2087], "bonded_neighbours_Å": {"Ge4": "Cl84 2.19, Ge7 2.44, Ge16 2.44, Ge8 2.45", "Ge8": "Ge5 2.44, Ge4 2.45, Ge20 2.45, Sn83 2.67", "Sn83": "Cl86 2.34, Cl87 2.34, Cl85 2.35, Ge8 2.67", "Cl84": "Ge4 2.19"}, "loewdin_charges_e": {"Ge4": 0.31, "Ge8": -0.07, "Sn83": 1.0, "Cl84": -0.26, "mean of all atoms": 0.03}, "gap_eV": {"r²SCAN+rVV10": 1.84, "HSE06-D3(BJ)": 2.23}, "dipole_e_Å": -0.77}]}, "structures": {"about": "Positions in Å of the reacting groups and the atoms that hold them, with the vacuum along +z. The slab is periodic in its plane, so two bonded atoms may be printed a cell apart. The minima and saddles are r²SCAN+rVV10's.", "the path's start": "Ge4 2.22 4.61 14.87; Ge5 5.93 4.32 15.22; Ge7 0.04 5.65 15.16; Ge8 4.08 5.94 15.67; Ge16 2.03 2.82 13.23; Ge20 3.95 7.00 13.33; Sn83 3.65 5.42 19.89; Cl84 3.09 3.48 18.78; Cl85 5.80 6.03 19.37; Cl86 2.16 7.08 19.34; Cl87 3.52 5.04 22.15", "the path's end": "Ge4 1.96 4.30 15.12; Ge5 6.00 4.24 15.22; Ge7 -0.05 5.67 15.20; Ge8 4.01 5.65 15.17; Ge16 2.00 2.80 13.20; Ge20 4.00 7.13 13.22; Sn83 3.91 6.68 17.64; Cl84 2.06 2.98 16.87; Cl85 4.20 8.90 18.35; Cl86 1.89 6.18 18.70; Cl87 5.56 5.55 18.85"}, "run_times": ["relaxations with the learned potential PET-MAD and D3(BJ) (82 atoms): 18 s on 8 vCPUs (Intel Xeon).", "search for the step's paths with the learned potential PET-MAD and D3(BJ) (87 atoms): 1,463 s on 16 vCPUs (AMD EPYC).", "r²SCAN+rVV10 relaxation in our DFT code, with the learned potential PET-MAD choosing the steps, 3 runs (82 to 87 atoms): 131 to 384 s each on 16 vCPUs (AMD EPYC).", "r²SCAN+rVV10 single point in our DFT code, with a search for lower electronic states, 5 runs (82 to 87 atoms): 134 to 302 s each on 16 vCPUs (AMD EPYC, Intel Xeon).", "r²SCAN+rVV10 relaxation of a molecule in our DFT code, with the learned potential PET-MAD choosing the steps (5 atoms): 12 s on 8 vCPUs (AMD EPYC).", "r²SCAN+rVV10 single point of a molecule in our DFT code, with a search for lower electronic states (5 atoms): 16 s on 8 vCPUs (AMD EPYC).", "r²SCAN+rVV10 search for saddles and their ends in our DFT code, with the learned potential PET-MAD choosing the steps (87 atoms): 2,274 s on 16 vCPUs (Intel Xeon).", "rev-vdW-DF2 single point of a molecule in our DFT code, with a search for lower electronic states (5 atoms): 15 s on 8 vCPUs (AMD EPYC).", "RPBE single point of a molecule in our DFT code, with a search for lower electronic states (5 atoms): 8 s on 8 vCPUs (AMD EPYC).", "HSE06-D3(BJ) single point of a molecule in our DFT code, with a search for lower electronic states (5 atoms): 21 s on 8 vCPUs (AMD EPYC).", "rev-vdW-DF2 single point in our DFT code, with a search for lower electronic states, 2 runs (82 to 87 atoms): 182 to 188 s each on 16 vCPUs (AMD EPYC).", "RPBE single point in our DFT code, with a search for lower electronic states, 2 runs (82 to 87 atoms): 73 to 160 s each on 16 vCPUs (AMD EPYC, Intel Xeon).", "HSE06-D3(BJ) single point in our DFT code, with a search for lower electronic states (82 atoms): 23 s on one H200.", "HSE06-D3(BJ) single point in our DFT code, with a search for lower electronic states (87 atoms): 30 s on one H100.", "r²SCAN+rVV10 force constants by finite differences in our DFT code, 2 runs (82 to 87 atoms): 974 to 1,154 s each on 16 vCPUs (AMD EPYC).", "r²SCAN+rVV10 force constants by finite differences in our DFT code (5 atoms): 138 s on 8 vCPUs (AMD EPYC).", "single points of a molecule or a capped cluster in HSE06-D3(BJ), ωB97M-V, r²SCAN+rVV10, in a triple-zeta basis, in our DFT code, 3 runs (5 to 23 atoms): 7 to 77 s each on 8 vCPUs (AMD EPYC, Intel Xeon)."]}